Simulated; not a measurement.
{"formula": "CaAlH5", "space_group": "P2_1/c", "property": "dielectric response", "method": {"name": "r²SCAN perturbation theory, at 0 K", "program": "dft", "known_error": "In our tests against measurements, in r²SCAN, electronic permittivities of main-group and closed-shell compounds were typically 4% too high (65 crystals), and static ones under 20 were 4% off (85, mostly measured at room temperature)."}, "notes": ["The indices and the reflectance, at normal incidence, hold well below the gap and above the vibrations, and the polarisability is by Clausius and Mossotti's relation. A single permittivity is a mean over directions, and the single index and the reflectance follow from the mean electronic permittivity. The principal indices are listed lowest first, and the birefringence is their spread.", "Tensors have x along a and y in the plane of a and b, and a Born tensor is that of the atom at its site's listed position, with a row for each direction of the field. An element's sites are numbered in the structure's order.", "The listed frequencies are harmonic, at Γ and transverse, with each degenerate set given once. Stability away from Γ wasn't calculated.", "The remaining notes are on the crystal's structure and ground state.", "The gap in r²SCAN is typically 20 to 30% too narrow, by our tests."], "values": {"static_permittivity": 10.9, "electronic_permittivity": 4.11, "ionic_permittivity": 6.76, "refractive_index": 2.03, "principal_refractive_indices": [1.998, 2.027, 2.054], "birefringence": 0.055, "reflectance_below_the_gap": 0.115, "electronic_polarisability_Å3_per_formula_unit": 8.42, "static_permittivity_tensor": [[11.7, 0, 0], [0, 10.0, 0], [0, 0, 10.9]], "electronic_permittivity_tensor": [[4.18, 0, -0.05], [0, 3.99, 0], [-0.05, 0, 4.14]], "born_charges_e": [{"site": "Ca1", "mean": 2.29, "tensor": [[2.45, 0.21, 0.03], [0.22, 2.06, -0.04], [0.07, -0.01, 2.35]]}, {"site": "Ca2", "mean": 2.24, "tensor": [[2.13, 0.22, -0.04], [0.24, 2.05, -0.01], [-0.14, -0.03, 2.54]]}, {"site": "Al1", "mean": 2.33, "tensor": [[2.49, 0.14, -0.04], [0.21, 2.14, -0.23], [0.01, -0.14, 2.36]]}, {"site": "Al2", "mean": 2.29, "tensor": [[2.52, -0.11, -0.22], [-0.2, 2.38, 0.05], [-0.21, 0.11, 1.96]]}, {"site": "H1", "mean": -0.88, "tensor": [[-1.16, 0.05, -0.1], [0.07, -0.56, 0.01], [-0.13, 0.01, -0.92]]}, {"site": "H2", "mean": -0.89, "tensor": [[-1.12, 0.02, -0.01], [0.01, -0.61, 0.05], [0.03, 0.07, -0.95]]}, {"site": "H3", "mean": -0.93, "tensor": [[-0.95, -0.05, 0.02], [-0.12, -0.99, 0.03], [0.03, 0.01, -0.86]]}, {"site": "H4", "mean": -0.97, "tensor": [[-0.92, -0.2, 0.02], [-0.22, -1.16, 0.06], [0.03, 0.02, -0.83]]}, {"site": "H5", "mean": -0.89, "tensor": [[-0.66, 0.01, 0.13], [0.09, -1.04, -0.12], [0.15, -0.06, -0.96]]}, {"site": "H6", "mean": -0.89, "tensor": [[-0.69, 0.09, 0.13], [0.11, -1.06, -0.17], [0.11, -0.1, -0.92]]}, {"site": "H7", "mean": -0.97, "tensor": [[-0.81, -0.25, 0.09], [-0.28, -1.25, 0.27], [0.08, 0.23, -0.86]]}, {"site": "H8", "mean": -0.9, "tensor": [[-0.96, -0.01, 0.03], [-0.02, -0.76, 0.11], [-0.01, 0.03, -0.99]]}, {"site": "H9", "mean": -0.92, "tensor": [[-1.36, 0.16, 0], [0.27, -0.61, -0.03], [0.01, -0.02, -0.79]]}, {"site": "H10", "mean": -0.9, "tensor": [[-0.96, 0.03, -0.05], [0, -0.6, -0.03], [-0.04, -0.06, -1.14]]}], "infrared_active_frequencies_cm-1": [101, 137, 140, 144, 153, 158, 164, 176, 177, 202, 219, 229, 233, 250, 251, 269, 270, 272, 286, 306, 322, 415, 441, 495, 542, 579, 602, 615, 629, 664, 666, 690, 710, 711, 714, 748, 749, 765, 796, 809, 833, 845, 878, 889, 905, 919, 950, 972, 974, 978, 1000, 1004, 1026, 1036, 1039, 1057, 1076, 1079, 1116, 1153, 1181, 1262, 1317, 1382, 1413, 1427, 1435, 1488, 1490, 1499, 1500, 1548, 1564, 1605, 1608, 1617, 1634, 1691, 1712, 1772, 1804], "permittivity_that_each_adds": [0.06, 0.05, 0.11, 0.02, 0.0, 0.05, 0.12, 0.02, 0.26, 0.06, 0.0, 0.79, 0.02, 0.02, 0.18, 0.01, 0.18, 0.02, 0.49, 0.0, 0.0, 0.0, 0.03, 0.01, 0.06, 0.08, 0.04, 0.03, 0.16, 0.05, 0.0, 0.27, 0.17, 0.35, 0.3, 0.01, 0.66, 0.18, 0.28, 0.0, 0.05, 0.7, 0.0, 0.05, 0.03, 0.0, 0.06, 0.01, 0.01, 0.15, 0.04, 0.01, 0.01, 0.01, 0.0, 0.0, 0.01, 0.0, 0.0, 0.0, 0.02, 0.09, 0.0, 0.02, 0.01, 0.0, 0.01, 0.04, 0.1, 0.01, 0.01, 0.0, 0.07, 0.0, 0.01, 0.05, 0.0, 0.0, 0.01, 0.01, 0.0], "other_optical_frequencies_cm-1": [90, 97, 100, 117, 120, 133, 136, 152, 156, 167, 174, 191, 197, 203, 231, 237, 248, 250, 255, 262, 276, 289, 308, 326, 431, 447, 460, 521, 594, 618, 630, 641, 659, 675, 687, 706, 731, 746, 767, 770, 794, 808, 820, 831, 874, 898, 902, 918, 928, 948, 977, 988, 994, 998, 1020, 1022, 1028, 1047, 1048, 1057, 1087, 1099, 1170, 1179, 1264, 1312, 1389, 1396, 1423, 1432, 1489, 1492, 1505, 1506, 1537, 1569, 1575, 1603, 1616, 1618, 1685, 1710, 1777, 1799], "highest_polar_longitudinal_frequency_cm-1": 1804}, "structure": {"cell": {"a": 8.309, "b": 6.901, "c": 12.346, "beta": 128.4}, "sites": [["Ca", "4e", 0.1595, 0.2296, 0.3497], ["Ca", "4e", 0.2815, 0.7693, 0.0433], ["Al", "4e", 0.2863, 0.2196, 0.6579], ["Al", "4e", 0.3059, 0.6921, 0.3106], ["H", "4e", 0.0612, 0.2137, 0.6308], ["H", "4e", 0.111, 0.7115, 0.1395], ["H", "4e", 0.1503, 0.5639, 0.3359], ["H", "4e", 0.1957, 0.6135, 0.8373], ["H", "4e", 0.2356, 0.057, 0.5381], ["H", "4e", 0.2281, 0.0979, 0.0461], ["H", "4e", 0.3842, 0.0296, 0.7875], ["H", "4e", 0.389, 0.1444, 0.3027], ["H", "4e", 0.4531, 0.6965, 0.7759], ["H", "4e", 0.4961, 0.6951, 0.4826]], "relaxed_in": "r²SCAN", "starting_structure": "a measured one from the Crystallography Open Database"}, "ground_state": {"method": "r²SCAN", "program": "dft", "energy_above_hull_meV_per_atom": 0, "magnetic_order": "none"}, "notes_on_the_results": {"notes": ["Of the 6.76 that the ions add to the mean permittivity, 0.79 comes from the vibration at 229 cm⁻¹ (kinetic energy 47% Ca and 46% Al), 0.70 from that at 845 cm⁻¹ (91% H) and 0.66 from that at 749 cm⁻¹ (94% H). The lowest vibration that adds 0.1 or more is at 140 cm⁻¹ (87% Ca), and adds 0.11. The polar vibrations' mean frequency, weighted by what each adds and taken over inverse squares, is 331 cm⁻¹. That leaves out those under 137 cm⁻¹, which together add only 0.06.", "The lowest optical vibration's kinetic energy is 82% Ca and 14% Al, and the highest one's 100% H.", "The structure's symmetry forbids piezoelectricity."]}, "run_times": {"this_property": ["r²SCAN DFPT Γ-point phonons, permittivity and Born charges with their ground state (56 atoms, 24 k-points, further k-points of its own for the field's response): 98 s on 16 vCPUs (AMD EPYC)."]}}